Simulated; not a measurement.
{"step": "Ru(EtCp)(dmpd)* → Ru(EtCp)* + dmpd*", "covered_by": "CO*, 12 in the cell, or 7.5 a nm²", "abbreviations": {"dmpd": "2,4-dimethylpentadienyl, C7H11", "EtCp": "ethylcyclopentadienyl, C7H9"}, "face": "Ru(0001)", "about": "Part of a network of reactions for the thermal atomic layer deposition of Ru on itself. The slab was cut from the crystal at rev-vdW-DF2's lattice (a = 2.711, c = 4.276 Å), and is 6.4 Å thick, with its lowest 50% of atoms held. In rev-vdW-DF2's tests of this slab with Cl, CO and an adatom, a finer k-mesh than the energies' moved an energy of adsorption by up to 0.01 eV (0.5%), a wider cell (where the site was the same) by 0.01 eV (0.6%), and more held layers by 0.07 eV (3.3%), where the percentages are of those energies' mean size.", "method": "Plane-wave PAW DFT in our DFT code. rev-vdW-DF2 made the structures and vibrations, from starts that learned potentials proposed, and r²SCAN+rVV10, optB88-vdW and RPBE are single points on those structures. optB88-vdW is close kin to rev-vdW-DF2, so their agreement shows little. RPBE has no dispersion, so it binds large fragments too weakly, to the slab and to each other. A star marks what is adsorbed. Energies are electronic, with no zero-point energy unless they say so. PET-MAD ran with D3 dispersion. The slab is Ru100, with its lowest 50 atoms held, in a cell of 1.59 nm² by 27.5 Å, with a dipole correction. Its k-mesh is 2×2 shifted for structures and 3×3 shifted for energies, which are extrapolated from a Gaussian smearing of 0.2 eV. Each energy had a search for lower electronic states. rev-vdW-DF2's also tested for a magnet, and the other methods have spin only where it found one. In a bond or a structure the slab's atoms are marked (s) and the layer's (l), and z is from the slab's highest atom under the layer alone. Atoms count as bonded within 1.22 times the sum of their covalent radii plus 0.1 Å, and hollows of different stacking aren't told apart. Wavenumbers are with the slab held still, so by the reduced mass the stretch of a bond to one of its atoms is too low, by up to about half where that atom is much the lighter. The layer is held still too, so the stretch of a heavy atom's bond to one of its light atoms can be several times too low. The layer's copies are spectators, and whatever the equation names is added to them. Every structure has that same count, which stay whole on the slab but are arranged anew, and its energy is taken against the layer alone, as its own search arranged it, which needn't be the lowest way. What is added can squeeze the spectators into the rest of a small cell, which can cost more than on a wide face at this coverage. Only a metal atom that is added, bare or in a complex, may bond to spectators, and not if one of its ligands is their like. Any other bond to one counts as another species, and so as another step. Whether such a layer would form, or last at a process's temperature, isn't tested here. Each reactant and product is at its lowest found, in a cell of its own with the whole layer. But Ru(EtCp)(dmpd)* was sought by landing the free molecule, so a lower form may lie behind a barrier. A path may pass through such a form, and the values still count from the given one.", "the_layer_alone_in_rev-vdW-DF2": {"copies_by_their_bonds": {"C to 1 Ru": 9, "C to 3 Ru": 3}}, "search": "The learned potential PET-MAD began 32 scans, tried tops in 64 further arrangements of the spectators, and refined the lowest. DFT tried 1 of its lowest paths, and a lower one may exist. Moves between sites, of the spectators too, are taken to be faster than the step.", "known_errors": ["Against 15 barriers of small molecules on Ru, Rh, Ir and NiAl, derived from measurements (three are those of functionals that match molecular beams, one of them RPBE), the mean absolute error was 0.41 eV (46% of the mean size) in rev-vdW-DF2, 0.50 (55%) in r²SCAN+rVV10, 0.35 (39%) in optB88-vdW and 0.16 (18%) in RPBE. On average rev-vdW-DF2 put the 7 from the gas 0.56 eV (77%) too low, the 5 splittings on the surface 0.29 eV (31%) too low and the 3 recombinations 0.28 eV (22%) too high. In rev-vdW-DF2, 29 differences between them of over 0.2 eV (0.87 on average) were 58% off, and 86% had the right sign. So rev-vdW-DF2 missed our pass mark (0.2 eV and 25%, with differences under 50% off and 85% right in sign). RPBE met it. Trends between faces are barely tested. No measured case had a halogen, a precursor or a large ligand, or was on Mo or a silicide.", "In all 26 whole reactions that were checked against tabulated enthalpies (of metal halides, carbonyls and RuO₄), all four methods put the way from the gaseous precursor to the film too far uphill, by a mean 1.6 to 1.9 eV a molecule (47% to 57% of the mean size). Their spread doesn't show this error, and how it's shared among the steps is unknown.", "That check is of clean faces. Among spectators only two values were checked, water's binding among O on Ru and CO's barrier to burning among O on Rh (with 0.44 of a layer, against the measured 0.5), and the mean absolute error was 0.18 eV (20% of the mean size) in rev-vdW-DF2, 0.33 (37%) in r²SCAN+rVV10, 0.18 (21%) in optB88-vdW and 0.27 (30%) in RPBE. These are too few for a pass.", "A lower arrangement may exist. A fragment that is no step's reactant has seldom had such a start.", "Of 161 random states and tops on covered faces, a search twice as long from another seed found one lower by over 0.1 eV for 29 (18%), by 1.12 eV at most, and only a higher one for 25. It found one for 1 of the 2 that had none.", "In 14 random cases with no spin in the narrower cells, VASP's r²SCAN+rVV10 gave the saddles' heights over their two ends within 0.008 eV of this program's on average (1.0% of their mean size), and 0.04 eV at worst."], "outcome": "The top is a saddle that was converged on DFT's forces, with a negative curvature along its mode. DFT relaxations from its two sides gave the structures before and after it. Those could stop at 0.05 eV/Å, so either may be a shelf and no true minimum. It's the highest point of a path of several stages, not all of which DFT followed. The reactants are still whole on both sides of this saddle, so it only changes how they're bound. A further search went on from there towards the products, and its top lies 0.05 eV lower in rev-vdW-DF2, though that is no converged saddle.", "top_above_the_reactants_eV": {"covered": {"rev-vdW-DF2": 1.71, "r²SCAN+rVV10": 1.64, "optB88-vdW": 1.86, "RPBE": 1.96, "range": "0.32 eV, 18% of their mean size (0.22 eV without RPBE)"}}, "top_above_the_free_molecule_eV": {"covered": {"rev-vdW-DF2": -0.18, "r²SCAN+rVV10": -0.62, "optB88-vdW": 0.12, "RPBE": 4.07, "range": "4.69 eV, 376% of their mean size (0.74 eV without RPBE)", "signs": "differ"}}, "rates": {"about": "By transition-state theory, at kT/h over the highest in free energy of the top and the two sides, with no tunnelling, diffusion or count of equivalent paths. Where two fragments meet, a constant is per site, and is to be multiplied by both coverages. The adsorbate's atoms vibrate harmonically on a rigid slab, with imaginary modes and those under 50 cm⁻¹ raised to that, which understates the entropy of what is loosely bound. They leave out the layer's own vibrations and the entropy of its arrangements. The products apart have no energy here, so no rise to them is counted.", "°C": [200, 300, 400], "forward": {"rev-vdW-DF2_zero_point_change_to_the_top_eV": -0.12, "rev-vdW-DF2_prefactor_over_the_top_at_300_°C_per_s": "1.6e+12", "log10_rate_constant_per_s": {"rev-vdW-DF2": [-4.7, -1.8, 0.3], "r²SCAN+rVV10": [-3.9, -1.1, 0.9], "optB88-vdW": [-6.3, -3.1, -0.8], "RPBE": [-7.4, -4.0, -1.5], "range": [3.5, 2.9, 2.4], "range_without_RPBE": [2.4, 2.0, 1.7]}}, "from_the_gas": {"about": "Of an ideal gas that is trapped at every collision, and then either leaves or takes this step, on 15 sites a nm². It assumes a free way to where the path begins, which may be a ready hole in the layer, so the real chance may be orders of magnitude lower.", "collisions_per_site_and_s_at_10_Pa": [4700.0, 4300.0, 4000.0], "log10_chance_per_collision_if_the_way_in_is_free": {"rev-vdW-DF2": [-3.6, -4.1, -4.4], "r²SCAN+rVV10": [0.0, -0.4, -1.1], "optB88-vdW": [-6.8, -6.7, -6.6], "RPBE": [-48.8, -41.4, -36.1], "range": [48.8, 41.0, 35.0], "range_without_RPBE": [6.8, 6.3, 5.5]}}}, "in_rev-vdW-DF2": {"apart": {"Ru(EtCp)(dmpd)*": "C to 1 Ru (×3); H to 1 Ru"}, "along_the_path": {"before": {"eV_against_the_top_on_the_structures_mesh": -0.32, "parting_Ru1–C12_Å": 2.28, "bonded": "C to 2 Ru (×3); C to 1 Ru (×2); H to 1 Ru (×2)"}, "top": {"eV_against_the_top_on_the_structures_mesh": 0.0, "parting_Ru1–C12_Å": 2.42, "bonded": "C to 2 Ru (×3); C to 1 Ru (×2); H to 1 Ru"}, "after": {"eV_against_the_top_on_the_structures_mesh": -0.32, "parting_Ru1–C12_Å": 2.28, "bonded": "C to 2 Ru (×3); C to 1 Ru (×2); H to 1 Ru (×2)"}}, "at_the_top": {"bonds_to_the_slab_Å": {"C2–Ru(s)": [2.21, 2.44], "C5–Ru(s)": [2.22], "C10–Ru(s)": [2.23, 2.45], "C12–Ru(s)": [2.35], "C13–Ru(s)": [2.24, 2.29], "H14–Ru(s)": [1.91]}, "own_bonds_Å": {"C2–C5": 1.45, "C5–C6": 1.51, "Ru1–H7": 2.0, "C6–H7": 1.15, "Ru1–C10": 2.46, "C5–C10": 1.49, "C10–H11": 1.15, "Ru1–C12": 2.42, "C10–C12": 1.48, "C12–C13": 1.47, "C13–H14": 1.17, "Ru1–C16": 2.51, "C12–C16": 1.51, "C20–C24": 1.54, "Ru1–C27": 2.15, "C24–C27": 1.49, "Ru1–C28": 2.13, "C27–C28": 1.45, "Ru1–C30": 2.13, "C28–C30": 1.44, "Ru1–C32": 2.13, "C30–C32": 1.44, "Ru1–C34": 2.14, "C27–C34": 1.45, "C32–C34": 1.43}, "bader_charge_e": 0.3, "bader_charges_e": {"Ru1": 0.62, "C2": -0.23, "C5": -0.07, "C6": -0.02, "C10": -0.26, "C12": -0.14, "C13": -0.24, "C16": -0.07, "C20": 0.03, "C24": 0.07, "C27": -0.06, "C28": -0.08, "C30": -0.09, "C32": -0.08, "C34": -0.1}, "work_function_eV": {"the_layer_alone": 6.45, "with_it": 4.62}, "wavenumbers_cm-1": "327i 39 45 60 73 82 107 119 147 153 164 182 207 236 242 249 257 272 300 333 341 363 387 398 422 432 450 466 480 519 557 562 586 638 661 704 735 776 809 833 842 865 878 880 897 917 923 941 958 960 974 999 1007 1018 1024 1034 1038 1043 1045 1096 1127 1194 1197 1217 1220 1253 1253 1284 1302 1315 1334 1343 1356 1364 1367 1382 1386 1389 1401 1411 1430 1435 1446 1458 1476 2279 2388 2402 2736 2876 2945 2948 2953 2983 2989 3012 3013 3027 3045 3056 3062 3116 3127 3135 3140", "to_the_nearest_spectators_Å": ["H19–O(l) 2.11", "H9–O(l) 2.20", "H29–O(l) 2.21"], "structure_Å": "Ru1 0.00 0.00 4.19; C2 1.91 -2.61 1.86; H3 0.98 -3.24 1.86; H4 2.71 -3.09 2.41; C5 1.73 -1.20 2.13; C6 2.46 -0.61 3.32; H7 1.84 -0.77 4.28; H8 3.38 -1.15 3.56; H9 2.69 0.46 3.23; C10 0.45 -0.50 1.82; H11 0.53 0.65 1.83; C12 -0.89 -1.02 2.18; C13 -2.11 -0.32 1.73; H14 -1.93 0.83 1.75; H15 -2.96 -0.42 2.42; C16 -1.03 -2.09 3.24; H17 -1.67 -1.72 4.07; H18 -0.07 -2.46 3.63; H19 -1.55 -2.99 2.89; C20 1.45 3.99 5.93; H21 2.39 4.56 5.95; H22 1.06 3.91 6.96; H23 0.73 4.56 5.32; C24 1.70 2.61 5.31; H25 2.47 2.06 5.88; H26 2.09 2.75 4.30; C27 0.45 1.80 5.28; C28 -0.69 2.00 4.41; H29 -0.74 2.72 3.60; C30 -1.73 1.09 4.80; H31 -2.72 1.01 4.34; C32 -1.24 0.31 5.90; H33 -1.78 -0.50 6.40; C34 0.09 0.74 6.20; H35 0.74 0.34 6.97; Ru(s) 1.08 -3.78 -0.11; Ru(s) 2.40 -1.45 0.04; Ru(s) -0.31 -1.43 -0.06; Ru(s) 1.04 0.87 -0.12; Ru(s) -2.95 -1.39 -0.05; Ru(s) -1.67 0.92 -0.14; O(l) -0.64 -4.88 2.67; O(l) 3.59 2.39 2.69; O(l) 0.88 3.78 2.52"}}, "notes": ["The clean face's top is no saddle.", "In RPBE the reactant lies above the free molecule at this structure, so barriers and rates from that state mean little there."], "doubts": ["The barrier to getting through the layer from the gas has no estimate here, and may be what limits this step."], "run_times": ["a search for a fragment's layers with the learned potential PET-MAD (162 atoms): 6,387 s on 16 vCPUs (Intel Xeon).", "anneals by molecular dynamics, and relaxations with a learned potential, and not DFT (124 atoms): 108 s on one shared H100.", "relaxations with a learned potential, and not DFT (124 atoms): 2 s on one shared H100.", "rev-vdW-DF2 relaxation of a slab in our DFT code, 4 runs (124 atoms): 232 to 694 s each on 16 vCPUs (AMD EPYC).", "rev-vdW-DF2 single point on a slab in our DFT code, with a search for lower electronic states, 3 runs (124 atoms): 91 to 3,045 s each on 16 vCPUs (AMD EPYC, Intel Xeon).", "a search for a fragment's poses with the learned potential PET-MAD (135 atoms): 786 s on 16 vCPUs (AMD EPYC).", "a search for a step's saddles with the learned potential PET-MAD, 3 runs (135 to 159 atoms): 4,502 to 6,325 s each on 16 vCPUs (AMD EPYC, Intel Xeon).", "a search for a fragment's poses among spectators with the learned potential PET-MAD (159 atoms): 838 s on 16 vCPUs (Intel Xeon).", "rev-vdW-DF2 search for a saddle and its ends in our DFT code, with the learned potential PET-MAD choosing the steps, 2 runs (159 atoms): 2,366 to 24,367 s each on 16 vCPUs (AMD EPYC, Intel Xeon).", "r²SCAN+rVV10 single point on a slab in our DFT code, with a search for lower electronic states, 2 runs (124 to 159 atoms): 1,275 to 1,754 s each on 16 vCPUs (Intel Xeon).", "optB88-vdW single point on a slab in our DFT code, with a search for lower electronic states, 2 runs (124 to 159 atoms): 215 to 270 s each on 16 vCPUs (Intel Xeon).", "RPBE single point on a slab in our DFT code, with a search for lower electronic states, 2 runs (124 to 159 atoms): 108 to 228 s each on 16 vCPUs (AMD EPYC, Intel Xeon).", "rev-vdW-DF2 relaxation of a held top in our DFT code, with the learned potential PET-MAD choosing the steps (159 atoms): 571 s on 16 vCPUs (Intel Xeon).", "a run of our DFT code that needed more memory (159 atoms): 742 s on 16 vCPUs (Intel Xeon).", "rev-vdW-DF2 single point on a slab in our DFT code, with a search for lower electronic states (159 atoms): 788 s on 32 vCPUs (Intel Xeon).", "rev-vdW-DF2 force constants of an adsorbate by finite differences in our DFT code, 6 runs (159 atoms): 1,542 to 5,783 s each on 16 vCPUs (AMD EPYC, Intel Xeon)."]}